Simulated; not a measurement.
{"formula": "TiPd6Al5", "space_group": "Immm", "property": "optical response and colour of a metal", "method": {"name": "r²SCAN", "program": "dft", "known_error": "In our tests on 21 metals, its reflectance near 633 nm missed the measured one by 4 percentage points in the median, but by 19 to 28 in copper, TiN and AuAl₂, and in an earlier test by 38 in VN."}, "notes": ["The spectrum is that of independent particles, without local fields or spin–orbit coupling. The free electrons' damping isn't calculated, but taken as 0.1 eV. The transitions between bands are smeared by 0.1 eV, and their lifetimes, which would smooth peaks and dips, are left out.", "A reflectance is a flat surface's at normal incidence, and the colour is that of its mirror reflection in daylight. They and ε are means over polarisations. The film is free-standing and has that mean ε, and the sunlight is AM1.5G. The sphere is far smaller than the wavelength, and a value for a range is a mean over photon energy. The dip is the lowest clear local minimum from 390 to 750 nm, and its place is only rough.", "The lowest plasmon is taken as the first energy at which ε₁ rises through zero with an ε₂ under 2, or under 5 if that zero is sharp. The strongest peak of energy loss can lie far higher. Over 8 eV ε₁ often grazes zero, so the plasmon can be many eV wide, and another zero could have counted. Its energy hasn't been tested against measurement."], "structure": {"cell": {"a": 4.343, "b": 6.14, "c": 13.033}, "sites": [["Ti", "2a", 0, 0, 0], ["Pd", "4h", 0, 0.2489, 0.5], ["Pd", "8l", 0, 0.2519, 0.1676], ["Al", "2d", 0.5, 0, 0.5], ["Al", "4i", 0, 0, 0.3332], ["Al", "4j", 0.5, 0, 0.1652]], "relaxed_in": "r²SCAN", "starting_structure": "a calculated one from the Alexandria database"}, "values": {"unscreened_plasma_energy_of_free_electrons_eV": 4.07, "least_unscreened_plasma_energy_over_polarisations_eV": 3.1, "polarisation_of_plasmon_and_onset": "along b", "lowest_plasmon_eV": 16.96, "interband_onset_eV": null, "reflectance_percent": {"450 nm": 48, "550 nm": 58, "633 nm": 64, "650 nm": 65}, "permittivity_at_633_nm": {"ε1": -9.2, "ε2": 16}, "dip_in_reflectance": {"wavelength_nm": 400, "reflectance_percent": 30}, "interband_ε2": {"0.5 eV": 89, "0.75 eV": 54, "1 eV": 38, "1.25 eV": 32, "1.5 eV": 27, "2 eV": 15, "3 eV": 6.0, "5 eV": 7.5}, "plasmonic_quality_−ε1/ε2_at_633_nm": 0.57, "colour_CIELAB": {"L*": 81, "a*": -2, "b*": 11, "C*": 11}, "sunlight_absorbed_by_an_opaque_piece_percent": 37, "daylight_through_a_10_nm_film_percent": 31, "width_of_hyperbolic_range_eV": 0.0, "absorption_of_a_small_sphere_in_water_um2_per_um3": {"400 to 700 nm": 25, "700 to 1350 nm": 4.6}, "mean_interband_ε2_from_800_to_2500_nm": 44}, "ground_state": {"method": "r²SCAN", "program": "dft", "energy_above_hull_meV_per_atom": 44, "magnetic_order": "none"}, "notes_on_the_results": {"notes": ["The free electrons' plasma energy is 4.07 eV (4.3 along a, 4.6 along b and 3.1 along c). The plasmon is given for light polarised along b, where the crystal conducts best. That polarisation's ε₁ first rises through zero at 3.03 eV, but with an ε₂ of 5.4 that is too damped to count as a plasmon. The lowest zero that is sharp, or has little loss, is the plasmon at 16.96 eV.", "Up to 8 eV, the mean ε₂ of the transitions between bands has a local peak of 11 at 4.0 eV. For light polarised along b, the ε₂ of the transitions between bands is already over 1 at 0.3 eV, the lowest energy that is looked at, so no onset is given. A clear window, in which it stays under 1 just above the plasmon, is looked for only where the plasmon lies under 5 eV.", "At 633 nm, depending on the polarisation, it reflects 59% along a, 66% along b and 66% along c, a contrast of 7 points.", "Between 0.5 and 5 eV, a small sphere of it in water absorbs with its most prominent peak at 2.87 eV, where its cross-section for each volume is 44 μm² per μm³ and ε is −2.3 + 5.5i for the polarisation that absorbs most. By 5 eV that cross-section has risen further, to 60. The sphere's plasmon needs ε₁ near −3.5 and a small ε₂.", "From 4.28 eV to 4.55 eV, ε₁ is negative for one polarisation and positive for another, and that is the widest of several such stretches. But to count as hyperbolic it has to be larger in size than ε₂ in both, and no such range is 0.05 eV wide. Within that stretch it comes nearest at 4.35 eV, where ε is 0.53 + 9.5i along a, 0.43 + 9.9i along b and −0.62 + 11i along c."]}, "run_times": {"this_property": ["r²SCAN single point with independent-particle optics (12 atoms, 360 k-points, 180-point k-mesh for the optics, 158 bands, k·p interpolation between the k-points): 2.0 min on 4 vCPUs (AMD EPYC)."]}}